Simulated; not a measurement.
{"formula": "NiAs2O4", "space_group": "P4_2/mbc", "property": "lattice thermal conductivity", "of": {"temperature_K": 300}, "method": {"name": "the phonons' Boltzmann equation with three-phonon, four-phonon and isotope scattering but none by spins, and wave-like tunnelling between branches, on forces from r²SCAN+U", "program": "The DFT code, phono3py 4.13 and FourPhonon 1.3, with our own scripts for the force constants", "known_error": "In our test of r²SCAN near 300 K on 44 crystals that are bonded in three dimensions, it lay typically 13% above single crystals' measured values and 50% above polycrystals', and one in ten was off by a factor of 2. None of those was a metal or a magnet, or held hydrogen."}, "notes": ["The crystal is taken as perfectly ordered, and any mixing of its elements on one kind of site, as in a solid solution, would usually lower the conductivity, and greatly if their masses differ widely.", "The conductivity is a mean over directions, for the perfect lattice as it is at 0 K, whether or not that survives to this temperature.", "The force constants were fitted to the forces in 50 randomly displaced supercells, with Born charges found by perturbation theory with PBEsol+U, on the crystal as relaxed in that, with a U of 6.2 eV on Ni.", "The forces are those of the antiferromagnetic state that was calculated, at 0 K. Heat that the spins carry is left out, and so is their scattering of phonons. That scattering would lower the lattice's part, above all where the spins are disordered. In our test at 300 K, MnF₂, MnO and MnTe, and NiO and Fe₂O₃ with a U, came out at 0.7 to 1.4 times their measured conductivities, but Cr₂O₃ at 3.4 times.", "The strongest bonds set the cubic forces' share, which says little of a loosely held atom.", "The carriers' medians are weighted by the heat that each mode carries, and that of the free path needn't be the product of the other two. These medians follow whichever modes still carry the heat, so more scattering can raise them.", "Branches are counted from the lowest at each wavevector.", "The phonons' mesh has 225 wavevectors, and a listed mode's share of the heat is that of all its equivalent wavevectors together. The modes nearest Γ also stand for the longer waves that the mesh misses, so their shares, and those of the lowest frequencies, depend on the mesh.", "Tunnelling between branches is in the conductivity, and is left out of the shares of the heat and of the medians.", "An element's sites are numbered in the order in which the structure lists them.", "The heat capacity and the diffusivity too are the vibrations' alone.", "Wavevectors q are in the reciprocal axes of the conventional cell.", "The remaining notes are on the crystal's structure and ground state.", "In our tests on oxides of divalent Mn or Ni, the gap in r²SCAN with a U was mostly too narrow, by up to 1.8 eV.", "r²SCAN+U can choose the wrong magnetic order, or give one to a crystal that really has none."], "values": {"conductivity_W_per_m_K": 6.9, "conductivity_by_axis_W_per_m_K": {"a": 5.4, "b": 5.4, "c": 9.9}, "isotopically_pure_conductivity_W_per_m_K": 7.0, "conductivity_in_100_nm_grains_W_per_m_K": 4.3, "conductivity_by_axis_within_one_100_nm_grain_W_per_m_K": {"a": 3.4, "b": 3.4, "c": 6.1}, "frequency_below_which_heat_is_carried_in_100_nm_grains_cm-1": {"50%": 67, "90%": 256}, "percent_of_heat_by_the_lowest_three_branches_in_100_nm_grains": 52, "lattice_thermal_diffusivity_mm2_per_s": 3.0, "isochoric_heat_capacity_MJ_per_m3_K": 2.33, "heat_carriers": {"median_free_path_nm": 54, "median_speed_km_per_s": 2.7, "median_lifetime_ps": 19, "percent_of_heat_capacity_that_carries_half_the_heat": 0.9}, "frequency_below_which_heat_is_carried_cm-1": {"50%": 50, "90%": 203}, "percent_of_heat_by_frequency_cm-1": {"0 to 50": 48, "50 to 100": 30, "100 to 150": 7, "150 to 200": 5, "200 to 250": 4, "250 to 300": 2, "over 300": 5}, "percent_of_heat_by_branch": {"1": 32, "2": 19, "3": 17, "4": 4, "5": 2, "6": 1, "7 to 84": 24}, "modes_that_carry_the_most_heat": [{"branch": 1, "at": "q = (1/5, 0, 0)", "equivalent_wavevectors": 4, "frequency_cm-1": 23, "speed_km_per_s": 2.8, "lifetime_ps": 120, "percent_of_heat": 5.2}, {"branch": 3, "at": "q = (1/5, 0, 1/9)", "equivalent_wavevectors": 8, "frequency_cm-1": 50, "speed_km_per_s": 4.6, "lifetime_ps": 25, "percent_of_heat": 4.9}, {"branch": 3, "at": "q = (0, 0, 1/9)", "equivalent_wavevectors": 2, "frequency_cm-1": 38, "speed_km_per_s": 5.6, "lifetime_ps": 72, "percent_of_heat": 4.8}, {"branch": 1, "at": "q = (1/5, 0, 1/9)", "equivalent_wavevectors": 8, "frequency_cm-1": 30, "speed_km_per_s": 2.8, "lifetime_ps": 55, "percent_of_heat": 4.0}, {"branch": 3, "at": "q = (1/5, 0, 0)", "equivalent_wavevectors": 4, "frequency_cm-1": 35, "speed_km_per_s": 4.2, "lifetime_ps": 35, "percent_of_heat": 3.6}, {"branch": 1, "at": "q = (1/5, 1/5, 1/9)", "equivalent_wavevectors": 8, "frequency_cm-1": 25, "speed_km_per_s": 2.5, "lifetime_ps": 67, "percent_of_heat": 3.5}, {"branch": 1, "at": "q = (2/5, 1/5, 1/9)", "equivalent_wavevectors": 16, "frequency_cm-1": 41, "speed_km_per_s": 3.2, "lifetime_ps": 19, "percent_of_heat": 2.7}, {"branch": 2, "at": "q = (0, 0, 1/9)", "equivalent_wavevectors": 2, "frequency_cm-1": 19, "speed_km_per_s": 2.9, "lifetime_ps": 120, "percent_of_heat": 2.3}], "heat_capacity_weighted_anharmonic_linewidth_percent_of_frequency": 1.5, "cubic_forces_at_classical_thermal_displacements_percent_of_harmonic": 15, "four_phonon_percent_of_heat_carrying_phonons_scattering": 11, "tunnelling_percent_of_conductivity": 5}, "structure": {"cell": {"a": 8.263, "c": 5.642}, "sites": [["Ni", "4d", 0, 0.5, 0.25], ["As", "8h", 0.1709, 0.1848, 0], ["O", "8g", 0.1823, 0.6823, 0.25], ["O", "8h", 0.1368, 0.3917, 0]], "relaxed_in": "r²SCAN+U (U = 2.4 eV on Ni)", "starting_structure": "a calculated one from the Materials Project"}, "ground_state": {"method": "r²SCAN+U", "program": "dft", "energy_above_hull_meV_per_atom": 0, "magnetic_order": "antiferromagnetic"}, "notes_on_the_results": {"notes": ["The conductivity would be 13% higher without four-phonon scattering, and 1% lower in the relaxation-time approximation.", "Our own correction for the longest sound waves, which phono3py's mesh samples poorly, gives 14% of the conductivity.", "The grains' walls are taken to scatter every phonon. The conductivity in grains includes 0.37 W/(m K) of tunnelling, which was calculated again with the walls' scattering added to the modes' widths. The values by axis within one grain include tunnelling.", "Tunnelling isn't calculated again for the mean values without four-phonon scattering and with one isotope of each element, but is held at 0.37 W/(m K).", "By the fitted force constants, the lowest optical mode at Γ is 58 cm⁻¹, moving the atoms mostly perpendicular to c, with 71% of its kinetic energy on As and 29% on O (20% on O1); and the lowest mode of the waves that double the cell, at M, is 34 cm⁻¹, moving the atoms mostly perpendicular to c, with 45% of its kinetic energy on As, 31% on Ni and 24% on O (14% on O2 and 10% on O1). Under 40 cm⁻¹ the fit can be off by tens of cm⁻¹, and can hide a weak instability. A mode can be low because its atoms are heavy, so these shares needn't show which atom is held most loosely.", "A separate calculation of its harmonic spectrum, by frozen waves, found no imaginary mode at its own wavevectors."]}, "run_times": {"this_property": ["Drawing of randomly displaced supercells: 2 s on 4 vCPUs (AMD EPYC).", "r²SCAN+U single point, 17 runs (spin-polarised): from 20 s (84 atoms, 3 k-points) to 3.7 min (140 atoms, 2×2×2 k-mesh) on 16 vCPUs, summing to 17 min.", "r²SCAN+U single point, 32 runs (spin-polarised): from 41 s (84 atoms, 3 k-points) to 5.8 min (112 atoms, 3 k-points) on 4 vCPUs, summing to 80 min.", "r²SCAN+U single point, 5 runs (spin-polarised): from 4 s (112 atoms, 4 k-points) to 6 s (140 atoms, 2×2×2 k-mesh) on one H100 GPU, summing to 23 s.", "PBEsol+U single point (28 atoms, 24 k-points, spin-polarised): 21 s on 4 vCPUs (Intel Xeon Platinum 8488C).", "PBEsol+U single point (28 atoms, 175 k-points, spin-polarised): 24 s on 16 vCPUs (Intel Xeon).", "PBEsol+U relaxation (28 atoms, 24 k-points, spin-polarised, 6 steps): 44 s on 4 vCPUs (Intel Xeon 6975P-C).", "PBEsol+U single point with band energies (28 atoms, 175 k-points, bands at 50 k-points, spin-polarised): 4 s on one H100 GPU.", "PBEsol+U single point with band energies (28 atoms, 175 k-points, bands at 8 k-points, spin-polarised): 1.8 min on 4 vCPUs (AMD EPYC 7R32).", "PBEsol+U DFPT permittivity and Born charges with their ground state (28 atoms, 48 k-points, 96-point k-mesh for the field's response in a reduced basis, spin-polarised): 10 min on 16 vCPUs (Intel Xeon).", "phono3py and FourPhonon, phonon Boltzmann transport with three-phonon scattering and randomly sampled four-phonon processes, after a fit of force constants to given forces (28 atoms, 225 three-phonon q-points): 3.0 min on 16 vCPUs (AMD EPYC).", "Together these used 14 vCPU-hours and 27 s of an H100."]}}